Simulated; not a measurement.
{"formula": "AgMgGaSe3", "space_group": "Cm", "property": "self-trapping of a carrier as a small polaron", "of": {"carrier": "electron"}, "method": {"name": "r²SCAN+rVV10 supercell at one k-point, searched from several distortions in PBEsol, with the carrier's self-interaction avoided by taking its energy from an orbital of the distorted, neutral cell and its forces from a run with a twentieth of it, and corrected for the cell's size", "program": "VASP 6.6.1, with our DFT code for the permittivities, and pydefect 0.10.1 for the correction", "known_error": "In 34 cases in oxides and halides, of which only three were free holes, it agreed with measurement on whether a carrier traps itself."}, "notes": ["A starting distortion around a single atom was calculated for Ga, and for no other element.", "Only a few of the crystal's bonds and sites were distorted, so a trap elsewhere isn't ruled out.", "The remaining notes are on the crystal's structure and ground state.", "r²SCAN+rVV10 puts Cu's and Ag's filled d levels too high, so such a compound's gap is typically 0.6 to 1.1 eV too narrow, and can close."], "structure": {"cell": {"a": 13.7, "b": 4.051, "c": 6.013, "beta": 115.65}, "sites": [["Ag", "2a", 0, 0, 0], ["Mg", "2a", 0.3271, 0, 0.3167], ["Ga", "2a", 0.6588, 0, 0.6695], ["Se", "2a", 0.1665, 0, 0.4377], ["Se", "2a", 0.4977, 0, 0.7179], ["Se", "2a", 0.8182, 0, 0.0538]], "relaxed_in": "r²SCAN+rVV10", "starting_structure": "a calculated one, made by putting other elements into a structure from the Materials Project or the Crystallography Open Database and relaxing it with the learned potential PET-OMat"}, "values": {"trapping_energy_eV": 0.0}, "ground_state": {"method": "r²SCAN+rVV10", "program": "our DFT code", "energy_above_hull_meV_per_atom": 37, "magnetic_order": "none"}, "notes_on_the_results": {"notes": ["The supercell has 48 atoms, and its images lie 10.1 Å apart. In that cell, at one mean-value k-point, away from Γ, VASP relaxed two starting distortions with PBEsol, and then with r²SCAN+rVV10 the lowest that stayed localised. In r²SCAN+rVV10, at that k-point, the undistorted cell's lowest empty orbital is 54% on Se, 35% on Ga and 9% on Ag, counting only what lies within spheres about the atoms, which would miss much of it if it is s-like.", "No self-trapped electron was found. Held on a single Ga (one with 4 Se neighbours), it costs 0.89 eV more than a free electron at the conduction-band bottom, and is on the verge of spreading out. So the trapping energy is given as 0. A large polaron, wider than the cell, isn't ruled out."]}, "run_times": {"this_property": ["Our DFT code, r²SCAN single point, 2 runs (6 atoms): 11 s (64 k-points) and 38 s (243 k-points) on 4 vCPUs (Intel Xeon).", "Our DFT code, r²SCAN single point with band energies, 2 runs (6 atoms, 144 k-points): 10 s (bands at 10 k-points) and 66 s (bands at 283 k-points) on 4 vCPUs.", "Our DFT code, r²SCAN DFPT Γ-point phonons, permittivity and Born charges with their ground state (6 atoms, 144 k-points, further k-points of its own for the field's response): 1.7 min on 4 vCPUs (AMD EPYC 9R45).", "pydefect, finite-size charge corrections, 3 runs: 3 to 5 s each on 4 vCPUs (AMD EPYC), summing to 12 s."]}}